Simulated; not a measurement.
{"formula": "MgHgTe2", "space_group": "I-42d", "property": "piezoelectric response", "method": {"name": "r²SCAN+rVV10, from the Berry phases and stresses of strained cells, the Born charges and the vibrations at Γ, at 0 K, with the response to a field in r²SCAN", "program": "dft", "known_error": "In our tests of r²SCAN on three crystals like wurtzite, d₃₃ was 2 to 20% from the measured one, and a soft crystal's coefficients, or those whose electrons' and atoms' parts largely cancel, can be much further off."}, "notes": ["The coefficients are the independent ones of one domain, in Voigt's notation, with x along a and y in the plane of a and b. e is for a held strain, and d for a free crystal. Both change sign in the inverted crystal.", "The values leave out spin–orbit coupling.", "The remaining notes are on the crystal's structure and ground state.", "The gap in r²SCAN+rVV10 is typically 20 to 30% too narrow, by our tests.", "With spin–orbit coupling a gap in r²SCAN+rVV10 is usually too narrow, so it needn't be nearer the real one than the gap without."], "caution": "Some of these results are doubtful; see the notes after them.", "values": {"largest_longitudinal_e_C_per_m2": 0.12, "largest_longitudinal_d_pC_per_N": 3.1, "largest_shear_d_pC_per_N": 6.0, "size_of_hydrostatic_d_pC_per_N": 0.0, "largest_longitudinal_g_mV_m_per_N": 27.4, "largest_thickness_coupling_k2_percent": 0.2, "largest_shear_thickness_coupling_k2_percent": 0.6, "largest_clamped_film_e31f_C_per_m2": 0.12, "largest_harvesting_figure_GPa": 0.12, "e_C_per_m2": {"e14": 0.11, "e36": 0.08}, "d_pC_per_N": {"d14": 6.0, "d36": 4.2}, "elastic_constants_GPa": {"C11": 50.2, "C12": 35.5, "C13": 35.8, "C33": 51.9, "C44": 18.7, "C66": 18.5}}, "structure": {"cell": {"a": 6.464, "c": 13.029}, "sites": [["Mg", "4a", 0, 0, 0], ["Hg", "4b", 0, 0, 0.5], ["Te", "8d", 0.2431, 0.25, 0.125]], "relaxed_in": "r²SCAN+rVV10", "starting_structure": "a calculated one from the Alexandria database"}, "ground_state": {"method": "r²SCAN+rVV10", "program": "dft", "energy_above_hull_meV_per_atom": 15, "magnetic_order": "none"}, "notes_on_the_results": {"notes": ["The longitudinal e is largest in size along (x, y, z) = (0.58, 0.58, 0.58), at +0.12 C/m². Of that, −0.72 comes from the electrons with the atoms held, and +0.84 from the atoms' shifts.", "A plate's most nearly longitudinal thickness vibration has a coupling k² of up to 0.2%, with the plate's normal along (x, y, z) = (0.59, 0.59, 0.56). Along it, the static permittivity with the cell held is 12.8, and the stiffness against stretching is 66 GPa. A shear thickness vibration's k² is up to 0.6%, with the normal along the lattice's [110]. Its motion is along (x, y, z) = (0.00, 0.00, 1.00), with an e of 0.11 C/m² in size and a stiffness at zero field of 18.7 GPa. The static permittivity along that normal is 12.3.", "In a film that its substrate holds in the plane, the transverse coefficient e₃₁,f, which is the charge on its faces for a stretch in the plane, is up to 0.12 C/m² in size, with the film's normal along (x, y, z) = (0.57, 0.57, 0.59). With that normal, e₃₁,f is −0.12 C/m² for a stretch along (x, y, z) = (−0.42, −0.42, 0.81), against −0.10 for one across that. Of the −0.12, +0.67 comes from the electrons with the atoms held, and −0.79 from the atoms' shifts. The harvesting figure e₃₁,f²/ε is up to 0.12 GPa, with the normal along (x, y, z) = (0.57, 0.57, 0.59), where the film's relative permittivity is 12.8.", "In size, the largest longitudinal d is 3.1 pC/N, along (x, y, z) = (0.58, 0.58, 0.58). The largest voltage coefficient g of a plate with electrodes on its faces, which is d over the free crystal's permittivity, both along its normal, is 27.4 mV m/N, along (x, y, z) = (0.58, 0.58, 0.56). The largest shear coefficient of any cut is 6.0 pC/N in size, with the field along a, and the shear in the plane normal to the field. The crystal isn't polar, so an equal pressure on all sides gives no polarisation.", "The electrons' and the atoms' parts largely cancel, so e and the figures that follow from it are rough."]}, "run_times": {"this_property": ["r²SCAN+rVV10 finite-difference Γ-point phonons with their ground state (8 atoms, 75 k-points): 50 s on 16 vCPUs (AMD EPYC).", "r²SCAN DFPT permittivity and Born charges with their ground state (8 atoms, 75 k-points, further k-points of its own for the field's response): 27 s on 16 vCPUs (AMD EPYC).", "r²SCAN+rVV10 single point with Berry-phase polarisation, 5 runs (8 atoms, 5×5×5 k-mesh): 14 to 31 s each on 4 vCPUs (AMD EPYC), summing to 1.9 min.", "Together these used 28 vCPU-minutes."]}}